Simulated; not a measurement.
{"formula": "CsAuUS3", "space_group": "Cmcm", "property": "magnetic ground state among collinear orders", "method": {"name": "r²SCAN+rVV10", "program": "dft", "known_error": "On compounds of Ce, Yb and the actinides in our tests, it told rightly whether a magnet has a net moment or is an antiferromagnet in 29 of 41, and gave moments to 30 of 43 that have no magnetic order. Its competing phases and elements may have used any of our builds. Put on one zero, their energies agreed within 0.13 meV per atom in nine of ten, but about one magnetic run in fifty ended in another state."}, "notes": ["The moments are spins alone, and a site's is that within a sphere whose radius is about 0.4 of its atom's shortest bond.", "A label such as S1 counts that element's sites, in the structure's order.", "The values with spin–orbit coupling rest on a further run, with no atom moved and the spins started along c. All the others leave it out. A small change in an actinide's spin doesn't show that the coupling matters little.", "A partly filled 5f shell has several states in r²SCAN, and a calculation can end in one that is up to 0.1 eV per atom above the lowest, with another gap and another ranking of the magnetic orders.", "The moments on uranium are the spins alone, without the orbital moment, which opposes the spin and is usually as large or larger. The real moments on uranium, and their order, may be quite different, or they may vanish.", "r²SCAN puts the filled 5f levels of uranium too high and the empty ones too low, so the real gap may be much wider than r²SCAN's.", "The ground state's two gaps alone don't show whether spin–orbit coupling has inverted the bands.", "With spin–orbit coupling a gap in r²SCAN+rVV10 is usually too narrow, unless the bands are inverted, so it needn't be nearer the real one than the gap without."], "caution": "Some of these results are doubtful; see the notes after them.", "values": {"magnetic_order": "ferromagnetic", "kind_of_order_is_decided_in_this_method": false, "net_moment_μB_per_formula_unit": 2.0, "magnetisation_T": 0.14, "site_moments_μB": {"U": 1.95, "S1": -0.06, "S2": -0.04}, "with_spin_orbit": {"sizes_of_spin_moments_μB": {"U": 1.82}, "net_spin_moment_μB_per_formula_unit": 1.91}, "without_it_on_the_same_k_points": {"sizes_of_spin_moments_μB": {"U": 1.95}, "net_spin_moment_μB_per_formula_unit": 2.0}, "list_of_orders": [{"order": "spins opposed in none of the U–U pairs at 4.07 Å, none at 5.20 Å and all at 7.93 Å", "energy_meV_per_magnetic_atom": -33}, {"order": "spins opposed in none of the U–U pairs at 4.07 Å, half at 5.20 Å and none at 7.93 Å", "energy_meV_per_magnetic_atom": -26}, {"order": "spins opposed in none of the U–U pairs at 4.07 Å, half at 5.20 Å and all at 7.93 Å", "energy_meV_per_magnetic_atom": -26}, {"order": "spins opposed in none of the U–U pairs at 4.07 Å, all at 5.20 Å and none at 7.93 Å", "energy_meV_per_magnetic_atom": -22}, {"order": "parallel spins", "energy_meV_per_magnetic_atom": 0}]}, "structure": {"cell": {"a": 4.07, "b": 15.323, "c": 10.399}, "sites": [["Cs", "4c", 0, 0.2594, 0.25], ["Au", "4c", 0, 0.5535, 0.25], ["U", "4a", 0, 0, 0], ["S", "4c", 0, 0.946, 0.25], ["S", "8f", 0, 0.381, 0.5392]], "relaxed_in": "r²SCAN+rVV10", "starting_structure": "a calculated one from the Open Quantum Materials Database"}, "ground_state": {"method": "r²SCAN+rVV10", "program": "dft", "energy_above_hull_meV_per_atom": 0}, "notes_on_the_results": {"notes": ["By their coarse meshes of k-points, the list's energies can be several meV off.", "The magnetic order is undecided, since the lowest states are too close to rank with confidence. One of them has opposed spins and no net moment, and the values are for another. The pairs that S bridges at over 140° are U–S–U at 5.20 Å (145°).", "This is the lowest state found from ten collinear starts. The list's distances and energies, per U, are from rougher runs with fewer k-points, on the structure relaxed from parallel spins. With the full k-points, and relaxed only where that promised a gain, the best other state lies 0.1 meV per U higher. The list leaves out further states, from −22 up. In the list, the state at −26 is a metal.", "The rougher runs and the final ones disagree by far more than their k-points explain, so they probably reached different fillings of the orbitals. So the differences from parallel spins in the list aren't couplings of the spins, and the order is in doubt."]}}